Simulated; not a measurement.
{"formula": "V10Si6B", "space_group": "P-31m", "property": "orbital make-up of the electronic states", "method": {"name": "r²SCAN, with Löwdin's projections of the states", "program": "our DFT code", "known_error": "In our tests on 61 crystals, our DFT code and VASP agreed within 0.05 eV on a centre and 1 point on a share nine times in ten, but another choice of orbitals often changes a share by 10 to 60% of itself, and typically moves a centre by 0.1 eV, or by 0.3 for an early metal's d and 0.7 for a metal's p."}, "notes": ["Our DFT code projects the states on free atoms' orbitals, made orthogonal by Löwdin's method, and our own script averages over energy, so counts and shares are approximate.", "A shell's centre is the mean energy of the middle 80% of its filled states, over all its element's atoms, and its marks are the means around their 10% and 90% points. Its count includes its share of the bonds, so a formally empty shell has one too.", "Energies are from the Fermi level, and states are counted down to −17 eV. A shell may have gaps between its marks, so its centre is a mean and needn't be a level. Weight in a distant band can pull a mark far out, and the centre too.", "Densities of states are of both spins, and are converged to about 5%, except beside narrow peaks and in dips. Those at the Fermi level are averaged over about 0.1 eV, so beside a steep edge they take in its tail.", "The rest of the states lies in shells that aren't named, such as most elements' outer s, or in no orbital, as between the atoms. Most metals' empty p shells aren't projected on, so their neighbours' counts and shares take in part of that weight."], "values": {"filled_shells": {"V 3d": {"electrons_per_atom": 4.1, "centre_eV": -2.19, "lower_mark_eV": -5.2, "upper_mark_eV": -0.6}, "Si 3p": {"electrons_per_atom": 3.0, "centre_eV": -3.91, "lower_mark_eV": -7.0, "upper_mark_eV": -2.0}, "B 2p": {"electrons_per_atom": 2.6, "centre_eV": -3.35, "lower_mark_eV": -6.2, "upper_mark_eV": -1.7}}, "states_at_the_fermi_level_per_eV_per_atom": 0.58, "mean_states_per_eV_per_atom_in_ranges_from_the_fermi_level": {"−1.5 to 0 eV": 0.6, "−0.3 to 0 eV": 0.42, "0 to 0.3 eV": 0.77, "0 to 1.5 eV": 0.91}, "shares_at_the_fermi_level_percent": {"V 3d": 91, "Si 3p": 4, "the rest": 5}, "states_at_the_fermi_level_per_eV_per_atom_of_its_element": {"V 3d": 0.9, "Si 3p": 0.064, "B 2p": 0.04}}, "structure": {"cell": {"a": 7.111, "c": 4.818}, "sites": [["V", "2c", "1/3", "2/3", 0], ["V", "2d", "1/3", "2/3", 0.5], ["V", "6k", 0.2439, 0, 0.2536], ["Si", "6k", 0.3984, 0, 0.747], ["B", "1a", 0, 0, 0]], "relaxed_in": "r²SCAN", "starting_structure": "a calculated one from the Materials Project"}, "ground_state": {"method": "r²SCAN", "program": "our DFT code", "energy_above_hull_meV_per_atom": 0, "magnetic_order": "none"}, "notes_on_the_results": {"notes": ["Within 1.5 eV of the Fermi level the density of states, per eV and atom and averaged over about 0.1 eV, is highest (1.37) at +0.65 eV. It stays above half of that from +0.38 to +1.48 eV. Within 1.5 eV of the Fermi level it is lowest (0.40) at −0.20 eV."]}, "run_times": {"this_property": ["Our DFT code, r²SCAN single point with density of states (17 atoms, 288 k-points, 1,694-point k-mesh for the density of states): 27 s on 16 vCPUs (AMD EPYC)."]}}